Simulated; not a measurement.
{"formula": "RuMo2S4", "space_group": "P-1", "property": "spin–orbit splittings at the band edges", "method": {"name": "r²SCAN with spin–orbit coupling", "program": "dft", "known_error": "In our tests on 11 semiconductors with no atom heavier than tellurium, r²SCAN's split-off energies were typically 5% under the measured ones (in Carrier and Wei, arXiv:cond-mat/0403409), while its gaps are usually too narrow, and its spin splittings have had only one test against measurement (Sakano et al., arXiv:1205.3005)."}, "notes": ["The bands, and so the gap, were made self-consistent with spin–orbit coupling, with no atom moved.", "The crystal has an inversion, which with time reversal keeps every level twofold, so no band's spins are split."], "values": {"r²SCAN_gap_without_the_coupling_eV": 0.68, "r²SCAN_gap_with_the_coupling_eV": 0.68, "valence_top_at": "Γ", "conduction_bottom_at": "Γ", "valence_spin_splitting_meV": 0, "valence_spin_splitting_coefficient_α_eV_Å": 0, "conduction_spin_splitting_meV": 0, "conduction_spin_splitting_coefficient_α_eV_Å": 0}, "structure": {"cell": {"a": 6.477, "b": 6.471, "c": 6.571, "alpha": 94.48, "beta": 91.82, "gamma": 93.96}, "sites": [["Ru", "2i", 0.0918, 0.4474, 0.2662], ["Mo", "2i", 0.0442, 0.2298, 0.9043], ["Mo", "2i", 0.2697, 0.5887, 0.9448], ["S", "2i", 0.1222, 0.8674, 0.7773], ["S", "2i", 0.2101, 0.3819, 0.6205], ["S", "2i", 0.2814, 0.7726, 0.279], ["S", "2i", 0.3661, 0.276, 0.1142]], "relaxed_in": "r²SCAN", "starting_structure": "a guess, made by putting other elements into another crystal's structure, and relaxing or resizing it with learned potentials"}, "ground_state": {"method": "r²SCAN", "program": "dft", "energy_above_hull_meV_per_atom": 5, "magnetic_order": "none"}, "notes_on_the_results": {"notes": ["Without the coupling, neither edge is a threefold level that lies clear of the other bands, so no split-off energy is given.", "The remaining notes are on the crystal's structure and ground state.", "At its size, the gap in r²SCAN is typically 20 to 40% too narrow, by our tests, and can be under half the real one."]}, "run_times": {"this_property": ["r²SCAN+SOC single point with band energies (14 atoms, 54 k-points, with a search for the band edges over many further k-points): 25 s on 16 vCPUs (AMD EPYC)."]}}